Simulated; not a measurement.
{"formula": "LaSn2", "space_group": "Cmmm", "property": "shifts of the vibrations at Γ with pressure", "method": {"name": "harmonic modes at Γ, from force constants by perturbation theory in r²SCAN, in cells with 2% less and more volume, with the shape and atoms relaxed", "program": "The DFT code, with our own scripts for the modes and their slopes", "known_error": "In our only test on a metal, Sb, the slope was nearly twice the measured one, while in 14 insulators without moments, half of 62 measured slopes, all under 10 cm⁻¹ per GPa, were met within 0.4."}, "notes": ["A Grüneisen parameter is −d ln ν/d ln V, and a slope is that times the frequency over the bulk modulus, both at zero pressure and 0 K.", "Under 50 cm⁻¹ neither a Grüneisen parameter nor a slope counts as a value, since a small error in the forces can change them much.", "In our tests, two codes' Grüneisen parameters differed by up to 0.15 for lines above 170 cm⁻¹, and mostly by up to 0.4 for those from 90 to 150, and none under 90 was compared. For a line near 90 cm⁻¹ that pressure softens fast, they were −5.9 and −4.4.", "In our tests on 20 non-magnetic metals in r²SCAN, 1.5 times the k-points along each axis changed the highest line's Grüneisen parameter by 3% or less in 18, and by 10 and 14% in the other two.", "The k-points can move a metal's low modes far: in our tests a denser mesh raised one by half in one metal, and made a large imaginary one real in another.", "The values leave out spin–orbit coupling."], "caution": "Some of these results are doubtful; see the notes after them.", "structure": {"cell": {"a": 4.518, "b": 16.908, "c": 4.665}, "sites": [["La", "4i", 0, 0.3575, 0], ["Sn", "2a", 0, 0, 0], ["Sn", "2c", 0.5, 0, 0.5], ["Sn", "4j", 0, 0.1919, 0.5]], "relaxed_in": "r²SCAN", "starting_structure": "a calculated one from the Materials Project"}, "values": {"highest_mode_slope_cm-1_per_GPa": 0.9, "highest_mode_gruneisen_parameter": 0.2, "least_gruneisen_parameter_of_modes_from_50_cm-1": 0.2, "modes": [{"frequency_cm-1": 45, "symmetry": "B1u", "allowed_in": "infrared", "gruneisen_parameter": null, "slope_cm-1_per_GPa": null, "kinetic_energy_and_motion": "Sn 93%"}, {"frequency_cm-1": 50, "symmetry": "B3u", "allowed_in": "infrared", "gruneisen_parameter": null, "slope_cm-1_per_GPa": null, "kinetic_energy_and_motion": "Sn 94%"}, {"frequency_cm-1": 65, "symmetry": "B2u", "allowed_in": "infrared", "gruneisen_parameter": 1.5, "slope_cm-1_per_GPa": 2.2, "kinetic_energy_and_motion": "Sn 87%"}, {"frequency_cm-1": 72, "symmetry": "B3g", "allowed_in": "Raman", "gruneisen_parameter": 1.9, "slope_cm-1_per_GPa": 3.1, "kinetic_energy_and_motion": "Sn 56%, La 44%"}, {"frequency_cm-1": 83, "symmetry": "B2u", "allowed_in": "infrared", "gruneisen_parameter": 2.7, "slope_cm-1_per_GPa": 5.0, "kinetic_energy_and_motion": "Sn 98%"}, {"frequency_cm-1": 92, "symmetry": "B1g", "allowed_in": "Raman", "gruneisen_parameter": 0.7, "slope_cm-1_per_GPa": 1.3, "kinetic_energy_and_motion": "La 76%, Sn 24%"}, {"frequency_cm-1": 100, "symmetry": "B1u", "allowed_in": "infrared", "gruneisen_parameter": 3.2, "slope_cm-1_per_GPa": 7.3, "kinetic_energy_and_motion": "Sn 100%"}, {"frequency_cm-1": 101, "symmetry": "B3u", "allowed_in": "infrared", "gruneisen_parameter": 1.6, "slope_cm-1_per_GPa": 3.7, "kinetic_energy_and_motion": "Sn 95%"}, {"frequency_cm-1": 105, "symmetry": "Ag", "allowed_in": "Raman", "gruneisen_parameter": 0.5, "slope_cm-1_per_GPa": 1.1, "kinetic_energy_and_motion": "Sn 57%, La 43%"}, {"frequency_cm-1": 119, "symmetry": "Ag", "allowed_in": "Raman", "gruneisen_parameter": 0.9, "slope_cm-1_per_GPa": 2.3, "kinetic_energy_and_motion": "La 57%, Sn 43%"}, {"frequency_cm-1": 128, "symmetry": "B3g", "allowed_in": "Raman", "gruneisen_parameter": 2.3, "slope_cm-1_per_GPa": 6.7, "kinetic_energy_and_motion": "La 56%, Sn 44%"}, {"frequency_cm-1": 135, "symmetry": "B2u", "allowed_in": "infrared", "gruneisen_parameter": 1.6, "slope_cm-1_per_GPa": 4.9, "kinetic_energy_and_motion": "Sn 51%, La 49%"}, {"frequency_cm-1": 138, "symmetry": "B3u", "allowed_in": "infrared", "gruneisen_parameter": 1.8, "slope_cm-1_per_GPa": 5.7, "kinetic_energy_and_motion": "La 52%, Sn 48%"}, {"frequency_cm-1": 150, "symmetry": "B1u", "allowed_in": "infrared", "gruneisen_parameter": 1.9, "slope_cm-1_per_GPa": 6.5, "kinetic_energy_and_motion": "La 56%, Sn 44%"}, {"frequency_cm-1": 157, "symmetry": "B1g", "allowed_in": "Raman", "gruneisen_parameter": 0.2, "slope_cm-1_per_GPa": 0.9, "kinetic_energy_and_motion": "Sn 76%, La 24%"}], "bulk_modulus_GPa": 44, "percent_change_of_axes_for_1_percent_of_volume": {"a": 0.09, "b": 0.86, "c": 0.05}}, "ground_state": {"method": "r²SCAN", "program": "dft", "energy_above_hull_meV_per_atom": 15, "magnetic_order": "none"}, "notes_on_the_results": {"notes": ["If it's really a metal, free electrons largely hide the infrared lines.", "A separate calculation of its harmonic spectrum, by frozen waves, found no imaginary mode at its own wavevectors."]}, "run_times": {"this_property": ["r²SCAN relaxation in a fixed cell, 8 runs (6 atoms, 540 k-points): from 7 s to 24 s (both of those: 2 steps) on 16 vCPUs, summing to 94 s.", "r²SCAN DFPT Γ-point phonons with their ground state, 3 runs (6 atoms, 540 k-points): 4.6 to 8.8 min each on 16 vCPUs (AMD EPYC), summing to 18 min.", "Together these used 5.2 vCPU-hours."]}}